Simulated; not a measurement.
{"formula": "Y3Fe2Al4", "space_group": "P-1", "property": "plasma frequency and Fermi velocity", "method": {"name": "r²SCAN", "program": "The DFT code and BoltzTraP2 26.3.1", "known_error": "In our tests on 28 metals, its plasma frequencies missed the measured ones by 13% in the median and were mostly too high, most of all in the magnets Fe and FeSn, at 1.7 and 2.6 times the measured."}, "notes": ["BoltzTraP2 interpolated the bands from 6938 irreducible k-points. The sums over the Fermi surface are at 300 K, without spin–orbit coupling. The plasma frequency is Drude's, unscreened. All electrons are taken to have one mean free path λ, which isn't calculated. Correlations that make electrons heavier are left out.", "These are the figures of the magnetic order that is given, and can change much with that order.", "The remaining notes are on the crystal's structure and ground state.", "r²SCAN puts the magnetic metals Cr, Fe and Co too low in energy beside many of their compounds, so one that has been made can seem unstable, most of all where that element is among its competing phases.", "r²SCAN can give a metal moments that are too large, or that the real one lacks, and can choose the wrong order."], "structure": {"cell": {"a": 5.419, "b": 5.41, "c": 13.463, "alpha": 89.34, "beta": 89.07, "gamma": 61.02}, "sites": [["Y", "2i", 0.1665, 0.1676, 0.2064], ["Y", "2i", 0.1684, 0.1661, 0.4575], ["Y", "2i", 0.4924, 0.5007, 0.8783], ["Fe", "1a", 0, 0, 0], ["Fe", "1c", 0, 0.5, 0], ["Fe", "2i", 0.3336, 0.3345, 0.6679], ["Al", "1d", 0.5, 0, 0], ["Al", "1h", 0.5, 0.5, 0.5], ["Al", "2i", 0.1571, 0.1787, 0.8382], ["Al", "2i", 0.1675, 0.6659, 0.3325], ["Al", "2i", 0.3307, 0.8371, 0.6683]], "relaxed_in": "r²SCAN", "starting_structure": "a guess, made by putting other elements into another crystal's structure, and relaxing or resizing it with learned potentials"}, "values": {"plasma_frequency_eV": 2.61, "rms_fermi_velocity_1e5_m_per_s": 2.82, "resistivity_times_mean_free_path_1e-16_ohm_m2": 22.8, "lowest_plasma_frequency_eV": 2.35, "highest_plasma_frequency_eV": 2.86, "resistivity_times_mean_free_path_along_best_axis_1e-16_ohm_m2": 18.8, "resistivity_times_mean_free_path_along_worst_axis_1e-16_ohm_m2": 30.4, "spin_polarisation_of_current_percent": 44}, "ground_state": {"method": "r²SCAN", "program": "dft", "energy_above_hull_meV_per_atom": 35, "magnetic_order": "ferromagnetic"}, "notes_on_the_results": {"notes": ["The plasma frequency is 2.86 eV at 5° from a, 2.60 at 5° from the normal to the ac plane and 2.35 along c, with a root mean square of 2.61.", "The resistivity times λ is 18.8 × 10⁻¹⁶ Ω m² at 10° from a, 22.1 at 11° from the normal to the ac plane and 30.4 at 4° from c, with a harmonic mean of 22.8.", "The mean plasma frequency is 2.21 eV for the majority spin and 1.39 eV for the minority spin, which add in squares. In these sums the two spins have 0.28 and 0.35 states per eV and atom, with root-mean-square velocities of 3.56 and 2.02 × 10⁵ m/s. With one relaxation time, the current's spin polarisation is 44%, in favour of the majority spin."]}, "run_times": {"this_property": ["r²SCAN single point with band energies, 31 runs (18 atoms, 288 k-points, spin-polarised): from 2.1 min (bands at 433 k-points) to 3.4 min (bands at 338 k-points) on 16 vCPUs (AMD EPYC), summing to 80 min.", "BoltzTraP2, band interpolation and Boltzmann transport, 4 runs (18 atoms): from 5 s (24 bands, 127 irreducible k-points) to 26 s (24 bands, 2,402 irreducible k-points) on 4 vCPUs (AMD EPYC), summing to 43 s.", "BoltzTraP2, band interpolation and Boltzmann transport (18 atoms, 25 bands, 6,938 irreducible k-points): 1.8 min on 32 vCPUs (AMD EPYC).", "Together these used 22 vCPU-hours."]}}